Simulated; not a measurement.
{"formula": "CsGdZnSe3", "space_group": "Cmcm", "property": "electric field gradients and quadrupole couplings", "method": {"name": "r²SCAN+rVV10", "program": "dft", "known_error": "In our tests on 74 crystals, none a known magnet or with a U, 83 quadrupole couplings lay typically 10% from the measured ones, but small ones can be far off, and in four salts with nearly degenerate d orbitals Fe's Mössbauer splittings were mostly 1.6 to 3 times too large."}, "notes": ["The gradients are for atoms at rest. Vzz is the tensor's principal value of largest size. A coupling is the size of eQVzz/h, for the isotope's tabulated quadrupole moment Q (Stone, IAEA, INDC(NDS)-0833, 2021). A site's number counts its element's sites in the structure's order.", "Spin–orbit coupling is left out, which can move the gradients at and beside Gd. In our tests it moved some heavy elements' by next to nothing, and Bi's in Bi₂Se₃ by over half.", "The gradient at Gd is less sure than the known error says: in our tests on three metals, Gd's was 0.4 to 1.6 times the measured one.", "The gradients are those of the magnetic state, whose order, uneven filling of the orbitals or slight distortion can give a site a gradient or an asymmetry that the structure's symmetry forbids. Where it makes a site's atoms differ, the largest is given. An NQR line leaves out the hyperfine field of that order, which would split it.", "The remaining notes are on the crystal's structure and ground state.", "The gap in r²SCAN+rVV10 is typically 20 to 30% too narrow, by our tests.", "r²SCAN+rVV10 can choose the wrong magnetic order, or give one to a crystal that really has none."], "values": {"sites": {"Cs": {"Vzz_1e21_V_per_m2": 5.11, "asymmetry": 0.51, "isotope": "133Cs", "quadrupole_coupling_size_MHz": 0.424, "highest_NQR_line_MHz": 0.088}, "Gd": {"Vzz_1e21_V_per_m2": 5.75, "asymmetry": 0.27, "isotope": "155Gd", "quadrupole_coupling_size_MHz": 177, "highest_NQR_line_MHz": 89.4}, "Zn": {"Vzz_1e21_V_per_m2": -3.94, "asymmetry": 0.17, "Vzz_axis": "along c", "isotope": "67Zn", "quadrupole_coupling_size_MHz": 11.6, "highest_NQR_line_MHz": 3.47}, "Se1": {"Vzz_1e21_V_per_m2": 12.3, "asymmetry": 0.68}, "Se2": {"Vzz_1e21_V_per_m2": 16.3, "asymmetry": 0.04}}}, "structure": {"cell": {"a": 4.159, "b": 15.771, "c": 10.997}, "sites": [["Cs", "4c", 0, 0.2592, 0.25], ["Gd", "4a", 0, 0, 0], ["Zn", "4c", 0, 0.5407, 0.25], ["Se", "4c", 0, 0.9459, 0.25], ["Se", "8f", 0, 0.38, 0.5608]], "relaxed_in": "r²SCAN+rVV10", "starting_structure": "a measured one from the Crystallography Open Database"}, "ground_state": {"method": "r²SCAN+rVV10", "program": "dft", "energy_above_hull_meV_per_atom": 0, "magnetic_order": "antiferromagnetic"}, "run_times": {"this_property": ["r²SCAN+rVV10 single point with electric field gradients (24 atoms, 72 k-points, spin-polarised): 1.7 min on 16 vCPUs (AMD EPYC)."]}}